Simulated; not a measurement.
{"formula": "Ti3CuO", "space_group": "Cmcm", "property": "plasma frequency and Fermi velocity", "method": {"name": "r²SCAN", "program": "The DFT code and BoltzTraP2 26.3.1", "known_error": "In our tests on 28 metals, its plasma frequencies missed the measured ones by 13% in the median and were mostly too high, most of all in the magnets Fe and FeSn, at 1.7 and 2.6 times the measured."}, "notes": ["BoltzTraP2 interpolated the bands from 283 irreducible k-points. The sums over the Fermi surface are at 300 K, without spin–orbit coupling. The plasma frequency is Drude's, unscreened. All electrons are taken to have one mean free path λ, which isn't calculated. Correlations that make electrons heavier are left out.", "The remaining notes are on the crystal's structure and ground state.", "r²SCAN binds monovalent Cu in oxides too weakly against divalent Cu and the metal, by about 0.1 eV for each Cu atom in our test against measurement. So it makes Cu₂O unstable against CuO and Cu, though the real one is stable."], "values": {"plasma_frequency_eV": 2.82, "rms_fermi_velocity_1e5_m_per_s": 2.29, "resistivity_times_mean_free_path_1e-16_ohm_m2": 15.7, "lowest_plasma_frequency_eV": 1.7, "highest_plasma_frequency_eV": 3.94, "resistivity_times_mean_free_path_along_best_axis_1e-16_ohm_m2": 8.87, "resistivity_times_mean_free_path_along_worst_axis_1e-16_ohm_m2": 36.5}, "structure": {"cell": {"a": 3.067, "b": 10.353, "c": 8.171}, "sites": [["Ti", "4c", 0, 0.0478, 0.25], ["Ti", "8f", 0, 0.3702, 0.0493], ["Cu", "4c", 0, 0.7468, 0.25], ["O", "4a", 0, 0, 0]], "relaxed_in": "r²SCAN", "starting_structure": "a calculated one, made by putting other elements into a structure from the Materials Project or the Crystallography Open Database and relaxing it with the learned potential PET-OMat"}, "ground_state": {"method": "r²SCAN", "program": "dft", "energy_above_hull_meV_per_atom": 27, "magnetic_order": "none"}, "notes_on_the_results": {"notes": ["The plasma frequency is 3.94 eV along a, 2.33 along c and 1.70 along b, with a root mean square of 2.82.", "The resistivity times λ is 8.87 × 10⁻¹⁶ Ω m² along a, 19.9 along c and 36.5 along b, with a harmonic mean of 15.7."]}, "run_times": {"this_property": ["r²SCAN single point with band energies, 3 runs (10 atoms, 432 k-points): from 6 s (bands at 120 k-points) to 15 s (bands at 320 k-points) on 16 vCPUs (AMD EPYC), summing to 31 s.", "BoltzTraP2, band interpolation and Boltzmann transport, 2 runs (10 atoms, 8 bands): 4 s (120 irreducible k-points) and 5 s (283 irreducible k-points) on 4 vCPUs (Intel Xeon).", "Together these used 8.9 vCPU-minutes."]}}